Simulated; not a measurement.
{"formula": "Ba2Sr4As3O2", "space_group": "I4/mmm", "property": "magnetic ground state among collinear orders", "method": {"name": "r²SCAN+rVV10", "program": "dft", "known_error": "On metals with no moment on V to Ni or in an f shell in our tests, it told rightly whether a magnet has a net moment or is an antiferromagnet in 4 of 7, gave moments to 7 of 18 that have no magnetic order, and made weak magnets' moments several times too large. Its competing phases and elements may have used any of our builds. Put on one zero, their energies agreed within 0.13 meV per atom in nine of ten, but about one magnetic run in fifty ended in another state."}, "structure": {"cell": {"a": 4.934, "c": 25.419}, "sites": [["Ba", "4e", 0, 0, 0.304], ["Sr", "8g", 0, 0.5, 0.0801], ["As", "2a", 0, 0, 0], ["As", "4e", 0, 0, 0.1681], ["O", "4e", 0, 0, 0.4029]], "relaxed_in": "r²SCAN+rVV10", "starting_structure": "a calculated one from the Alexandria database"}, "values": {"magnetic_order": "none", "kind_of_order_is_decided_in_this_method": true, "net_moment_μB_per_formula_unit": 0.0}, "ground_state": {"method": "r²SCAN+rVV10", "program": "dft", "energy_above_hull_meV_per_atom": 83}, "notes_on_the_results": {"notes": ["No lower state came from starting with parallel or opposed spins."]}}